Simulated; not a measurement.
{"formula": "SrCa2Pd", "space_group": "Pnma", "property": "Bader charges", "method": {"name": "r²SCAN, with Bader's analysis of the density", "program": "our DFT code", "known_error": "In our tests on over 100 crystals, our DFT code's and VASP's mean charges of an element differed by 0.01 e in the median, and by about 0.3 e at most, in perchlorates, where our DFT code's match a calculation with all the electrons."}, "notes": ["A Bader charge is not an oxidation state: in a salt it's usually smaller, and in an alloy it also counts how the atoms share the space.", "Our own script averages the atoms' charges, and gives any maximum of the density on a bond between two like atoms of a non-metal or metalloid to those atoms.", "Electrons between the atoms, as in an electride, count as an atom's unless the density has a maximum there."], "values": {"mean_charges_e": {"Sr": 1.06, "Ca": 0.89, "Pd": -2.84}, "mean_basin_volumes_Å3": {"Sr": 27.0, "Ca": 25.4, "Pd": 57.6}}, "structure": {"cell": {"a": 7.901, "b": 10.145, "c": 6.754}, "sites": [["Sr", "4c", 0.0407, 0.25, 0.1381], ["Ca", "8d", 0.1684, 0.0699, 0.6623], ["Pd", "4c", 0.3828, 0.25, 0.9264]], "relaxed_in": "r²SCAN", "starting_structure": "a calculated one from the Alexandria database"}, "ground_state": {"method": "r²SCAN", "program": "our DFT code", "energy_above_hull_meV_per_atom": 26, "magnetic_order": "none"}, "run_times": {"this_property": ["Our DFT code, r²SCAN single point with Bader charges (16 atoms, 180 k-points): 33 s on 16 vCPUs (Intel Xeon)."]}}